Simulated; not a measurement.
{"formula": "Ca3Rh4Ga4", "space_group": "I-43m", "property": "electric field gradients and quadrupole couplings", "method": {"name": "r²SCAN", "program": "dft", "known_error": "In our tests on 74 crystals, 83 quadrupole couplings of various elements lay typically 10% from the measured ones, and within 25% four times in five, though small ones can be far off."}, "notes": ["The gradients are for atoms at rest. Vzz is the tensor's principal value of largest size. A coupling is the size of eQVzz/h, for the isotope's tabulated quadrupole moment Q (Stone, IAEA, INDC(NDS)-0833, 2021)."], "caution": "Some of these results are doubtful; see the notes after them.", "values": {"sites": {"Ca": {"Vzz_1e21_V_per_m2": -5.32, "asymmetry": 0.0, "isotope": "43Ca", "quadrupole_coupling_size_MHz": 5.25, "highest_NQR_line_MHz": 1.12}, "Rh": {"Vzz_1e21_V_per_m2": -4.91, "asymmetry": 0.0}, "Ga": {"Vzz_1e21_V_per_m2": -9.01, "asymmetry": 0.0, "Vzz_axis": "along ⟨111⟩ (towards a neighbouring Rh)", "isotope": "69Ga", "quadrupole_coupling_size_MHz": 37.3, "highest_NQR_line_MHz": 18.6}}}, "structure": {"cell": {"a": 7.592}, "sites": [["Ca", "6b", 0, 0.5, 0.5], ["Rh", "8c", 0.131, 0.131, 0.131], ["Ga", "8c", 0.3116, 0.3116, 0.3116]], "relaxed_in": "r²SCAN", "starting_structure": "a calculated one, made by putting other elements into a structure from the Materials Project or the Crystallography Open Database and relaxing it with the learned potential PET-OMat"}, "ground_state": {"method": "r²SCAN", "program": "dft", "energy_above_hull_meV_per_atom": 31, "magnetic_order": "none"}, "notes_on_the_results": {"notes": ["Among the atoms of Ga, Vzz lies along 4 different directions.", "By Löwdin's projections, Ga's p orbital along the axis of Vzz holds 0.78 electrons, and the two across it 0.77 each on average. These counts move charge from anions to cations, so they compare only between sites with like neighbours, and to about 0.03 electron. In our tests an imbalance of under 0.2 electron followed the gradient poorly.", "At Ca and Rh, a coarser mesh of k-points may change the gradient by up to a quarter, or by 0.04 × 10²¹ V/m² where it is small."]}, "run_times": {"this_property": ["r²SCAN single point with electric field gradients, 2 runs (11 atoms): 13 s (8×8×8 k-mesh) and 26 s (10×10×10 k-mesh) on 4 vCPUs (AMD EPYC).", "r²SCAN single point (11 atoms, 8×8×8 k-mesh): 18 s on 4 vCPUs (AMD EPYC).", "Together these used 3.8 vCPU-minutes."]}}